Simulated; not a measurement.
{"formula": "KGaTe2", "space_group": "C2/c", "property": "band gap", "method": {"name": "HSE06, without phonons or spin–orbit coupling, but for the values that name the coupling", "program": "dft", "known_error": "In our tests on 150 semiconductors to which it gave 1 to 4 eV, HSE06 missed the measured gap by 0.3 eV on average, and was up to about 1 eV too narrow in ionic ones."}, "notes": ["The change that spin–orbit coupling makes to the gap is from HSE06 made self-consistent with it.", "HSE06's band edges weren't searched for again with the coupling, so its gap with that may really be narrower.", "In our tests on 16 gaps under 4 eV, HSE06 with the coupling was 0.2 eV narrower than measured on average, and it can be 1 eV narrower in an ionic crystal.", "The remaining notes are on the crystal's structure and ground state.", "A real form can lie above another if it is made at high pressure or temperature. DFT can also misrank two forms, as r²SCAN puts rutile above anatase, and hcp Co above bcc."], "caution": "The crystal's structure or ground state is in some doubt; see the notes after the results.", "values": {"band_gap_eV": 2.12, "gap_type": "direct", "valence_top_at": "Γ", "conduction_bottom_at": "Γ", "least_direct_gap_eV": 2.12, "band_gap_with_spin_orbit_eV": 1.9, "least_direct_gap_with_spin_orbit_eV": 1.9}, "structure": {"cell": {"a": 11.776, "b": 11.778, "c": 16.409, "beta": 99.72}, "sites": [["K", "8f", 0.0287, 0.1805, 0.3914], ["K", "8f", 0.2215, 0.4301, 0.1182], ["Ga", "8f", 0.1015, 0.1911, 0.66], ["Ga", "8f", 0.1459, 0.4392, 0.8365], ["Te", "4e", 0, 0.4221, 0.25], ["Te", "4e", 0, 0.9457, 0.25], ["Te", "8f", 0.0492, 0.3142, 0.9377], ["Te", "8f", 0.2038, 0.0617, 0.5634], ["Te", "8f", 0.2391, 0.1836, 0.2539]], "relaxed_in": "r²SCAN+rVV10", "starting_structure": "a calculated one from the Materials Project"}, "ground_state": {"method": "r²SCAN+rVV10", "program": "dft", "energy_above_hull_meV_per_atom": 15, "band_gap_eV": 1.65, "band_gap_with_spin_orbit_eV": 1.49, "magnetic_order": "none"}, "notes_on_the_results": {"notes": ["The remaining notes are on the crystal's structure and ground state.", "The crystal lies 15 meV per atom above another structure of this formula, one built by analogy with a form of KAlTe₂, in space group I4/mcm.", "The ground state's band edges weren't searched for again with spin–orbit coupling, so its gap with that may be too wide."]}, "run_times": {"this_property": ["HSE06 single point with band energies (32 atoms, 4 k-points, bands at 3 k-points): 28 s on 32 vCPUs (AMD EPYC).", "HSE06 single point (32 atoms, 4 k-points): 16 s on 32 vCPUs (AMD EPYC).", "HSE06+SOC single point (32 atoms, 4 k-points): 79 s on 32 vCPUs (AMD EPYC).", "Together these used 66 vCPU-minutes."]}}